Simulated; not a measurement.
{"material": "amorphous SiO₂/largely crystalline HfO₂ with an oxide layer of 75% Nb and 25% Ge", "family": "dipole layers between amorphous silica and largely crystalline hafnia", "design": {"dopant": "Ge", "codopant": "Nb", "share": 75}, "added_cations_1e14_per_cm2": {"Ge": 1.81, "Nb": 5.44}, "method": "Learned potentials made this structure. NEP89 quenched the two films, and PET-MAD relaxed them, and then, with every mass set to 25 u, melted the middle of the stack at 5000 K, held it at 3200 K for 4.5 ps, cooled it to 1400 K in 9 ps and then to 100 K, and relaxed it. r²SCAN at 500 eV (PAW, Γ point, dipole correction) then relaxed it for up to 12 steps, towards 0.12 eV/Å. Atoms tagged 0 stayed where the potentials put them, and those tagged 2 moved as one body. The undoped stacks' and crystalline oxides' values were calculated beforehand in the DFT code, with the same PAW files. A threshold shift is the vacuum step of a blank, which is the same stack with a layer of HfO₂, less this stack's.", "check_against_measurements": "This method missed its check: for six elements, differences between mean shifts were 0.32 V off, where 0.25 was allowed and predicting no change gives 0.44. That supports a large change's direction, and not its size. The other quantities are unchecked. No measured shift was compared for Ge. No measured shift was compared for Nb.", "limits": "There is no silicon channel, gate metal or fixed charge, and the layer was put at the interface by hand. The potentials have no explicit long-range electrostatics. PET-MAD's energies favour large dipoles more than r²SCAN's do, so it probably exaggerates differences between layers. The slab's free faces can set its gap. The melt's height is fixed by an assumed volume for each oxide, which the added thickness mostly repeats.", "note": "This is one small glass. Its step scatters from glass to glass by 0.6 to 1.2 V, depending on the layer, so only the mean of many is a prediction. A state's shares are as the DFT code divides it among the atoms, and another division would give other shares.", "zero_of_the_shifts": "The blank only adds HfO₂ to HfO₂, which should shift nothing, yet its vacuum step lies 0.26 ± 0.05 V from that of the stack with no layer, for an unknown cause. So the zero of these shifts is unsure by about that much, and those from the blank were mostly more negative than the measured ones. This layer's mean shift is negative from the blank and positive from the stack with no layer, so the calculation doesn't show which way it moves a threshold.", "threshold_shift_of_all_cells_V": {"mean": -0.16, "standard_error": 0.061, "cells": 126, "mean_from_the_stack_with_no_layer": 0.1}, "r2SCAN": {"vacuum_step_hafnia_less_silica_eV": 1.519, "slab_gap_eV": 1.888, "highest_filled_state_shares": {"O": 0.96, "Si": 0.0, "Hf": 0.04, "Nb": 0.0, "Ge": 0.0}, "lowest_empty_state_shares": {"O": 0.55, "Si": 0.45, "Hf": 0.0, "Nb": 0.0, "Ge": 0.0}, "threshold_shift_V": -2.067, "largest_force_left_eV_per_angstrom": 0.665, "dopants": {"Ge": {"effective_coordination_number": 3.96, "oxygen_bond_angstrom": 1.751, "share_of_its_oxygens_on_Si": 0.12, "share_of_its_oxygens_on_Hf": 0.5}, "Nb": {"effective_coordination_number": 4.79, "oxygen_bond_angstrom": 1.925, "share_of_its_oxygens_on_Si": 0.18, "share_of_its_oxygens_on_Hf": 0.64}}, "Si_O_Si_bridges": 44, "oxygens_on_one_Si": 7, "O_O_bonds": 0}, "structure_from_the_learned_potentials": {"cell_angstrom": [10.5, 10.5, 30.0], "elements": "O O Si Si O O O O O Si O O O Si Si Si O O Si O Si O O Si O Si O Si O O O O O O O Si Si O Si O Si Si Si O O O Si Si O Si O O O O Si O O Si O O O O O O Si O O O O O Si O Hf O O O O Hf Hf Hf O O O O O Hf O Hf O Hf O O O O Hf Hf O O Hf O O O Hf Hf Hf O O O O Hf O O Hf O O Hf Hf O O O O O O O O Hf O Hf O O O O Hf O O O Hf Hf O Hf O O Hf O O Nb O O O Nb O O Nb O O O O O Ge Nb Ge O O O O Nb O O Nb O O", "tags": "010111000101001111101011001110110110000000100001010000011011101101010011221212221111212121112222121211121222112221121122122111121112122122211212111111111111111111111111111", "positions_angstrom": [[4.548, 9.423, 6.464], [9.871, 3.489, 9.489], [1.286, 8.733, 9.073], [0.458, 2.37, 9.99], [5.091, 0.7, 13.935], [4.257, 2.014, 11.458], [8.358, 1.677, 8.634], [8.595, 7.397, 7.927], [8.01, 4.345, 7.739], [4.017, 6.275, 10.451], [7.079, 8.586, 5.974], [10.389, 1.261, 11.01], [4.397, 6.359, 8.851], [4.321, 5.8, 7.354], [4.826, 8.59, 12.127], [5.064, 0.858, 12.315], [7.458, 9.68, 13.936], [8.341, 4.377, 14.852], [8.821, 5.664, 11.476], [0.946, 1.65, 8.616], [9.44, 7.293, 9.233], [2.76, 8.645, 8.385], [5.813, 1.103, 9.741], [6.254, 4.429, 11.216], [8.089, 6.135, 5.748], [7.242, 4.876, 6.395], [6.428, 8.596, 11.762], [4.673, 2.24, 9.875], [4.234, 10.054, 11.826], [6.336, 0.711, 5.492], [3.876, 7.716, 11.169], [2.576, 5.566, 10.701], [6.229, 2.314, 7.531], [4.779, 8.402, 13.8], [5.289, 5.721, 11.285], [0.662, 1.818, 7.005], [0.393, 9.435, 6.398], [3.767, 2.085, 8.466], [6.037, 2.273, 5.934], [2.039, 2.406, 6.429], [8.977, 3.139, 8.203], [6.831, 1.205, 8.532], [10.428, 10.233, 11.54], [0.237, 0.528, 6.099], [6.647, 10.227, 7.911], [4.456, 2.57, 5.793], [3.451, 2.866, 7.048], [7.435, 9.793, 12.29], [1.895, 8.942, 5.956], [1.425, 4.713, 11.495], [9.952, 2.892, 6.92], [6.951, 3.549, 5.422], [3.434, 4.455, 7.331], [9.718, 8.455, 5.805], [8.378, 7.651, 6.34], [5.508, 3.628, 9.996], [1.547, 3.257, 10.764], [3.227, 8.516, 6.811], [8.867, 9.697, 11.507], [10.395, 5.326, 11.333], [1.624, 4.59, 13.053], [3.613, 6.975, 6.484], [6.5, 3.96, 12.759], [7.777, 4.703, 10.676], [6.135, 9.835, 6.414], [8.688, 7.067, 10.562], [0.512, 7.299, 9.25], [2.509, 0.435, 14.961], [0.296, 9.447, 8.011], [5.799, 5.492, 6.788], [7.213, 4.995, 13.883], [0.954, 9.421, 10.507], [1.499, 0.093, 23.048], [5.334, 8.847, 22.569], [1.283, 7.048, 20.921], [0.131, 0.096, 24.521], [4.443, 5.946, 19.976], [9.336, 1.842, 24.148], [1.499, 7.093, 23.047], [9.336, 8.841, 24.151], [4.008, 0.494, 20.065], [0.361, 1.698, 18.864], [8.846, 6.842, 16.289], [5.878, 3.452, 18.74], [5.379, 7.096, 24.527], [4.435, 9.936, 18.335], [8.191, 0.092, 24.576], [0.458, 5.287, 20.143], [2.611, 1.843, 22.764], [7.703, 4.399, 19.292], [1.162, 6.806, 18.122], [10.392, 0.492, 16.172], [0.132, 7.095, 24.522], [8.191, 3.593, 24.575], [4.084, 8.841, 24.152], [6.748, 7.093, 23.053], [0.483, 4.807, 15.676], [0.084, 5.348, 22.564], [9.43, 0.412, 18.049], [7.859, 1.843, 22.765], [8.29, 2.09, 19.091], [6.702, 0.136, 20.979], [4.611, 6.538, 15.868], [1.499, 3.593, 23.047], [0.377, 8.884, 20.431], [8.19, 7.092, 24.578], [5.38, 0.094, 24.526], [7.86, 5.344, 22.764], [7.886, 3.846, 17.233], [2.395, 1.649, 19.603], [7.862, 8.842, 22.765], [5.38, 3.594, 24.527], [4.083, 5.342, 24.153], [7.923, 0.932, 16.672], [6.616, 7.326, 21.024], [4.084, 1.841, 24.154], [4.655, 7.752, 20.616], [2.985, 6.04, 14.9], [0.085, 8.847, 22.564], [5.333, 5.347, 22.57], [8.182, 5.975, 12.902], [0.131, 3.594, 24.52], [2.939, 3.594, 24.575], [2.127, 4.84, 19.142], [9.265, 4.076, 20.578], [9.854, 2.112, 20.568], [6.75, 3.529, 20.976], [6.748, 0.092, 23.054], [1.132, 3.309, 20.826], [3.857, 3.014, 20.339], [9.716, 5.067, 18.36], [2.939, 0.092, 24.576], [3.524, 1.756, 16.246], [0.084, 1.848, 22.562], [2.612, 8.843, 22.761], [4.967, 10.474, 16.342], [9.335, 5.342, 24.149], [6.748, 3.593, 23.053], [5.333, 1.848, 22.569], [5.642, 1.896, 20.371], [2.662, 3.117, 15.124], [2.938, 7.092, 24.574], [7.653, 8.927, 20.22], [2.611, 5.343, 22.763], [5.735, 8.659, 19.221], [3.896, 4.463, 18.943], [0.46, 9.408, 18.414], [2.723, 0.352, 17.74], [6.346, 8.088, 16.16], [6.751, 2.225, 17.276], [4.418, 5.234, 17.246], [3.077, 8.56, 19.36], [9.316, 5.037, 16.473], [5.866, 0.958, 18.483], [9.268, 7.739, 20.294], [6.062, 5.772, 14.666], [6.682, 0.71, 12.0], [3.146, 2.763, 17.927], [1.995, 4.638, 14.762], [1.917, 8.295, 17.67], [7.608, 7.574, 17.361], [1.358, 0.222, 20.909], [3.746, 8.14, 16.888], [5.41, 2.528, 16.067], [8.127, 9.074, 18.13], [5.788, 9.62, 14.927], [0.401, 10.066, 13.055], [7.205, 6.275, 18.438], [0.914, 10.126, 14.954], [1.187, 8.516, 15.799], [9.278, 10.4, 20.188]]}, "structure_after_r2SCAN": {"cell_angstrom": [10.5, 10.5, 30.0], "elements": "O O Si Si O O O O O Si O O O Si Si Si O O Si O Si O O Si O Si O Si O O O O O O O Si Si O Si O Si Si Si O O O Si Si O Si O O O O Si O O Si O O O O O O Si O O O O O Si O Hf O O O O Hf Hf Hf O O O O O Hf O Hf O Hf O O O O Hf Hf O O Hf O O O Hf Hf Hf O O O O Hf O O Hf O O Hf Hf O O O O O O O O Hf O Hf O O O O Hf O O O Hf Hf O Hf O O Hf O O Nb O O O Nb O O Nb O O O O O Ge Nb Ge O O O O Nb O O Nb O O", "tags": "010111000101001111101011001110110110000000100001010000011011101101010011221212221111212121112222121211121222112221121122122111121112122122211212111111111111111111111111111", "positions_angstrom": [[4.548, 9.423, 6.464], [9.874, 3.498, 9.477], [1.286, 8.733, 9.073], [0.558, 2.481, 9.957], [5.338, 0.846, 13.878], [4.336, 2.148, 11.45], [8.358, 1.677, 8.634], [8.595, 7.397, 7.927], [8.01, 4.345, 7.739], [4.076, 6.37, 10.473], [7.079, 8.586, 5.974], [10.646, 1.417, 11.072], [4.397, 6.359, 8.851], [4.321, 5.8, 7.354], [5.071, 8.75, 12.022], [5.221, 0.999, 12.285], [7.77, 9.794, 13.578], [8.351, 4.122, 14.81], [8.859, 5.708, 11.464], [0.946, 1.65, 8.616], [9.429, 7.315, 9.256], [2.76, 8.645, 8.385], [5.757, 1.079, 9.68], [6.315, 4.424, 11.139], [8.089, 6.135, 5.748], [7.242, 4.876, 6.395], [6.597, 8.82, 11.408], [4.702, 2.282, 9.859], [4.408, 10.195, 11.757], [6.336, 0.711, 5.492], [4.098, 7.829, 11.116], [2.576, 5.807, 10.739], [6.229, 2.314, 7.531], [5.232, 8.543, 13.627], [5.274, 5.647, 11.275], [0.662, 1.818, 7.005], [0.393, 9.435, 6.398], [3.767, 2.085, 8.466], [6.037, 2.273, 5.934], [2.039, 2.406, 6.429], [8.977, 3.139, 8.203], [6.831, 1.205, 8.532], [10.512, 10.347, 11.396], [0.237, 0.528, 6.099], [6.647, 10.227, 7.911], [4.456, 2.57, 5.793], [3.451, 2.866, 7.048], [7.591, 9.984, 11.993], [1.895, 8.942, 5.956], [1.469, 4.826, 11.408], [9.952, 2.892, 6.92], [6.951, 3.549, 5.422], [3.434, 4.455, 7.331], [9.718, 8.455, 5.805], [8.378, 7.651, 6.34], [5.629, 3.622, 9.877], [1.669, 3.466, 10.528], [3.227, 8.516, 6.811], [8.966, 9.936, 11.085], [10.426, 5.394, 11.231], [1.582, 4.492, 12.924], [3.613, 6.975, 6.484], [6.616, 3.878, 12.636], [7.805, 4.828, 10.582], [6.135, 9.835, 6.414], [8.716, 7.159, 10.618], [0.512, 7.299, 9.25], [2.403, 0.588, 14.651], [0.296, 9.447, 8.011], [5.799, 5.492, 6.788], [7.305, 4.842, 13.832], [1.076, 9.518, 10.444], [1.457, -0.324, 22.733], [5.292, 8.43, 22.254], [1.254, 6.638, 20.604], [0.089, -0.32, 24.206], [4.466, 5.608, 19.651], [9.294, 1.426, 23.833], [1.456, 6.676, 22.732], [9.294, 8.424, 23.836], [3.981, 0.118, 19.791], [0.334, 1.239, 18.578], [8.983, 6.585, 16.018], [5.942, 3.223, 18.425], [5.337, 6.679, 24.212], [4.431, 9.632, 17.996], [8.149, -0.324, 24.261], [0.378, 4.83, 20.016], [2.569, 1.426, 22.449], [7.54, 4.299, 19.13], [1.388, 6.402, 17.236], [10.22, 0.332, 15.908], [0.09, 6.679, 24.206], [8.149, 3.177, 24.26], [4.042, 8.425, 23.837], [6.706, 6.676, 22.738], [0.57, 4.344, 15.516], [0.042, 4.932, 22.248], [9.415, -0.079, 17.747], [7.817, 1.426, 22.449], [8.261, 1.357, 18.632], [6.679, -0.23, 20.666], [4.66, 6.367, 15.665], [1.457, 3.176, 22.732], [0.366, 8.465, 20.135], [8.148, 6.675, 24.262], [5.338, -0.322, 24.21], [7.818, 4.927, 22.448], [8.151, 3.499, 17.233], [2.367, 1.234, 19.282], [7.82, 8.426, 22.45], [5.338, 3.178, 24.212], [4.041, 4.926, 23.838], [7.525, 0.346, 16.139], [6.584, 6.876, 20.683], [4.042, 1.425, 23.838], [4.599, 7.431, 20.298], [3.004, 6.008, 14.661], [0.042, 8.431, 22.249], [5.291, 4.931, 22.254], [8.283, 5.877, 12.925], [0.089, 3.178, 24.204], [2.896, 3.177, 24.26], [2.033, 4.616, 18.903], [9.162, 3.56, 20.119], [9.812, 1.606, 20.254], [6.708, 3.141, 20.671], [6.706, -0.325, 22.738], [1.072, 2.888, 20.53], [3.822, 2.674, 19.975], [9.772, 5.059, 18.23], [2.897, -0.324, 24.26], [3.648, 1.608, 15.94], [0.042, 1.431, 22.247], [2.57, 8.427, 22.446], [4.818, 10.262, 16.009], [9.293, 4.926, 23.834], [6.705, 3.177, 22.738], [5.29, 1.432, 22.254], [5.572, 1.521, 20.084], [3.074, 3.139, 14.811], [2.896, 6.676, 24.259], [7.633, 8.533, 19.979], [2.569, 4.927, 22.447], [5.705, 8.379, 18.97], [3.772, 4.167, 18.637], [0.422, 8.919, 18.102], [2.702, 0.066, 17.472], [6.47, 8.01, 15.894], [6.861, 1.963, 17.068], [4.294, 5.0, 16.963], [3.023, 8.187, 19.047], [9.459, 4.788, 16.381], [5.749, 0.743, 18.146], [9.234, 7.323, 20.029], [6.139, 5.614, 14.582], [6.822, 0.912, 11.825], [3.063, 2.512, 17.601], [2.109, 4.524, 14.593], [1.969, 7.996, 17.263], [7.682, 7.304, 16.991], [1.336, -0.175, 20.595], [3.872, 7.965, 16.663], [5.568, 2.409, 15.891], [8.159, 8.725, 17.904], [6.267, 9.769, 14.894], [0.322, 9.988, 12.897], [7.108, 6.007, 17.975], [0.908, 10.113, 14.723], [1.373, 8.492, 15.409], [9.301, 9.962, 19.983]]}, "run_times": ["melt and quench of 2 cells with the learned potential PET-MAD, 64 runs (171 atoms): 3,231 to 6,951 s each on 4 vCPUs (AMD EPYC).", "r²SCAN relaxation, 127 runs (171 atoms): 97 to 907 s each on 16 vCPUs (AMD EPYC, Intel Xeon).", "HSE06 single point, 4 runs (171 atoms): 388 to 1,281 s each on 16 vCPUs (AMD EPYC, Intel Xeon)."]}